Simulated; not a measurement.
{"formula": "RbY(SeO3)Cl2", "space_group": "P-1", "property": "lattice thermal conductivity", "of": {"temperature_K": 300}, "method": {"name": "the phonons' Boltzmann equation by relaxation times, with three-phonon and isotope scattering, and wave-like tunnelling between branches, on forces from r²SCAN", "program": "The DFT code and phono3py 4.13, with our own scripts for the force constants", "known_error": "In our tests near 300 K, some in PBEsol, crystals that were too anharmonic for this method or had imaginary modes came out at 0.3 to 4 times the measured value."}, "notes": ["The crystal is taken as perfectly ordered, and any mixing of its elements on one kind of site, as in a solid solution, would usually lower the conductivity, and greatly if their masses differ widely.", "An element's sites are numbered in the order in which the structure lists them.", "Wavevectors q are in the reciprocal axes of the conventional cell.", "The remaining notes are on the crystal's structure and ground state.", "The gap in r²SCAN is typically 20 to 30% too narrow, by our tests."], "caution": "Some of these results are doubtful; see the notes after them.", "values": {"conductivity_W_per_m_K": null}, "structure": {"cell": {"a": 6.585, "b": 6.991, "c": 8.833, "alpha": 80.98, "beta": 74.71, "gamma": 88.88}, "sites": [["Rb", "2i", 0.2349, 0.2188, 0.3847], ["Y", "2i", 0.1399, 0.7529, 0.9804], ["Se", "2i", 0.3689, 0.2601, 0.9117], ["Cl", "2i", 0.1048, 0.6875, 0.2889], ["Cl", "2i", 0.2438, 0.8293, 0.6654], ["O", "2i", 0.1829, 0.0765, 0.985], ["O", "2i", 0.1858, 0.4301, 0.9708], ["O", "2i", 0.4969, 0.7592, 0.9499]], "relaxed_in": "r²SCAN", "starting_structure": "a calculated one from the Materials Cloud three-dimensional crystals database, as copied in the data set Massive Atomic Diversity"}, "ground_state": {"method": "r²SCAN", "program": "dft", "energy_above_hull_meV_per_atom": 0, "magnetic_order": "none"}, "notes_on_the_results": {"notes": ["The conductivity isn't settled, since the fitted force constants give imaginary phonons, among them one of 4i cm⁻¹ at q = (−1/12, 1/2, 1/12) (in the Brillouin zone of P-1), with 49% of its kinetic energy on Rb and 24% on Cl (17% on Cl1), which may be the fit's error or a real instability.", "With the imaginary modes simply left out, phono3py gives 0.79 W/(m K) at 300 K, as a mean over directions, with principal values from 0.43 to 1.0. That is by relaxation times and tunnelling, and without four-phonon scattering. It may be far off, and counts as no value. In our test in DFT, five real crystals with modes of up to 110i cm⁻¹ came out at 0.3 to 1.9 times their measured conductivities.", "Its harmonic spectrum, by frozen waves, leaves it unsettled whether any mode is imaginary. The lowest came out at 7i cm⁻¹ at q = (0, 1/2, 0)."]}, "run_times": {"this_property": ["Drawing of randomly displaced supercells: 3 s on 4 vCPUs (AMD EPYC).", "r²SCAN single point, 90 runs: from 7 s (80 atoms, 2 k-points) to 22 s (80 atoms, 4 k-points) on 16 vCPUs (AMD EPYC), summing to 19 min.", "r²SCAN single point, 56 runs: from 16 s (48 atoms, 2 k-points) to 26 s (48 atoms, 4 k-points) on 4 vCPUs (AMD EPYC), summing to 21 min.", "r²SCAN DFPT permittivity and Born charges with their ground state (16 atoms, 30 k-points, further k-points of its own for the field's response): 10 s on 16 vCPUs (AMD EPYC).", "phono3py, harmonic phonons, after a fit of force constants to given forces (16 atoms, 441 q-points): 6.5 min on 16 vCPUs (Intel Xeon).", "phono3py, phonon Boltzmann transport by relaxation times with three-phonon scattering, after a fit of force constants to given forces (16 atoms, 441 q-points): 8.8 min on 16 vCPUs (AMD EPYC).", "Together these used 11 vCPU-hours."]}}